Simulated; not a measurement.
{"formula": "Pd7P3", "space_group": "R-3", "property": "surface energy and work function", "of": {"face": "(1 1 -2 0)", "termination": "2 Pd, with P at 0.35 Å beneath it as cut"}, "method": {"name": "r²SCAN on a slab", "program": "dft", "known_error": "In our r²SCAN tests, work functions were 0.2 eV too low on average and up to 0.7 (37 faces of 16 crystals), and five elements' mean surface energies within 21% of measurement; compounds' are untested."}, "notes": ["The surface stress is rough: in our test on one face of a metal, it went from 0.8 to 1.9 N/m with the mesh and the thickness.", "The cut breaks 32.4 Pd–Pd (2.78 to 3.09 Å) and 16.2 Pd–P (2.30 to 2.56 Å) bonds per nm², for the two new faces together.", "The slab is bare and stoichiometric. A learned potential (PET-OMat) chose its cut and starting positions, from which r²SCAN relaxed it. A reconstruction may have been missed, and no other thickness was tried."], "caution": "Some of these results are doubtful; see the notes after them.", "values": {"surface_energy_J_per_m2": 1.1, "work_function_eV": 4.94, "tensile_surface_stress_averaged_over_directions_N_per_m": 1.7, "outer_atoms_move_out_from_slab_middle_A": {"Pd": {"least": -0.7, "greatest": -0.22}}}, "structure": {"cell": {"a": 11.983, "c": 7.127}, "sites": [["Pd", "6c", 0, 0, 0.1987], ["Pd", "18f", 0.0306, 0.2364, 0.3819], ["Pd", "18f", 0.072, 0.5735, 0.6516], ["P", "18f", 0.0089, 0.1931, 0.7177]], "relaxed_in": "r²SCAN", "starting_structure": "a measured one from the Crystallography Open Database", "slab": {"atoms": 40, "thickness_A": 12.0, "surface_cell": {"a": 7.13, "b": 7.31, "gamma": 71.0}}}, "ground_state": {"method": "r²SCAN", "program": "dft", "energy_above_hull_meV_per_atom": 5, "magnetic_order": "none"}, "notes_on_the_results": {"notes": ["Another cut of this face, which the learned potential puts about as low or lower, wasn't calculated to the end or failed a check.", "The remaining notes are on the crystal's structure and ground state.", "The crystal's relaxation began in space group R3 with 20 atoms in the primitive cell, and ended within 0.03 Å of the higher symmetry of space group R-3."]}, "run_times": {"this_property": ["The learned potential PET-OMat, first guess at the structure, which DFT may not use (20 atoms): 9 s on 4 vCPUs (Intel Xeon).", "The learned potential PET-OMat, screening and relaxations of candidate slabs, 5 runs: from 1.7 min (at most 112 atoms, 1 face) to 7.7 min (at most 112 atoms, 14 faces) on 16 vCPUs (AMD EPYC), summing to 16 min.", "r²SCAN relaxation in a fixed cell, 6 runs (cell with vacuum): from 82 s (40 atoms, 30 k-points, 5 steps) to 11 min (100 atoms, 10 k-points, 13 steps) on 16 vCPUs (Intel Xeon), summing to 25 min.", "r²SCAN single point, 9 runs: from 1.7 min (40 atoms, 64 k-points, cell with vacuum) to 7.6 min (100 atoms, 24 k-points, cell with vacuum) on 16 vCPUs (Intel Xeon), summing to 30 min.", "Together these used 19 vCPU-hours.", "These runs were for 6 cuts of its faces together."]}}